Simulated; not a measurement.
{"formula": "NiAsF", "space_group": "P2_1", "property": "band gap and magnetic moments under pressure", "method": {"name": "r²SCAN, from cells of slightly less and more volume with the shape and atoms relaxed, at 0 K", "program": "dft", "known_error": "In our tests of r²SCAN on nine mostly stiff crystals without moments, the gap's dE/d ln V was on average 1.0 eV from the measured one and its dE/dP 7 meV per GPa, though a soft crystal's error per GPa can be many times that, and those tests say nothing of a magnet's slopes."}, "notes": ["The remaining notes are on the crystal's structure and ground state.", "r²SCAN can choose the wrong magnetic order, or give one to a crystal that really has none."], "caution": "The crystal's structure or ground state is in some doubt; see the notes after the results.", "structure": {"cell": {"a": 3.45, "b": 4.258, "c": 5.875, "beta": 93.43}, "sites": [["Ni", "2a", 0.2276, 0, 0.2961], ["As", "2a", 0.298, 0.699, 0.9623], ["F", "2a", 0.2489, 0.3188, 0.5391]], "relaxed_in": "r²SCAN", "starting_structure": "a calculated one from the Open Quantum Materials Database"}, "values": {"gap_slope_with_pressure_meV_per_GPa": -11.7, "gap_slope_with_log_volume_eV": 1.13, "least_direct_gap_slope_with_log_volume_eV": 1.59, "log_moment_slope_with_log_volume": 0.97, "hydrostatic_bulk_modulus_GPa": 96.3}, "ground_state": {"method": "r²SCAN", "program": "dft", "energy_above_hull_meV_per_atom": 349, "band_gap_eV": 0.4, "magnetic_order": "antiferromagnetic"}, "notes_on_the_results": {"notes": ["With 2% less and more volume (steps of 0.02 in ln V), and the shape and atoms relaxed, in the same magnetic order, the pressure changes by +2.01 and −1.84 GPa, which is a bulk modulus of 96.3 GPa. Each 1% of volume changes a by 0.29%, b by 0.41% and c by 0.30%, and the angles too.", "The r²SCAN gap changes by −24 meV when squeezed and by +21 meV when stretched, so dE/d ln V is 1.13 eV and dE/dP is −11.7 meV per GPa.", "The least direct gap changes by −34 meV when squeezed and by +29 meV when stretched, so its dE/d ln V is 1.59 eV and its dE/dP is −16.5 meV per GPa.", "The integral of the spin density's size, which is 0.50 μB per atom, changes by −2.01% when squeezed and by +1.87% when stretched, so d ln m/d ln V is 0.97.", "The remaining notes are on the crystal's structure and ground state.", "The crystal's relaxation began in space group Pmn2_1 with 6 atoms in the primitive cell, and didn't keep that symmetry.", "Against the structure on which the magnetic orders were first compared, the lowest one's relaxation strains the crystal by up to 5.2% and shifts atoms by up to 0.16 Å.", "Without a U, the gap in r²SCAN of a compound with moments on an open d shell can be several times too narrow."]}, "run_times": {"this_property": ["r²SCAN relaxation in a fixed cell, 7 runs (12 atoms, 252 k-points, spin-polarised): from 15 s (2 steps) to 85 s (5 steps) on 16 vCPUs, summing to 6.0 min.", "r²SCAN single point with band energies, 3 runs (12 atoms, 252 k-points, spin-polarised): from 13 s (bands at 77 k-points) to 35 s (bands at 63 k-points) on 16 vCPUs, summing to 80 s.", "Together these used 2.0 vCPU-hours."]}}